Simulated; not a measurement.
{"step": "AlF3* → AlF2* + F*", "face": "CoAl(110)", "about": "Part of a network of reactions for the thermal atomic layer deposition of CoAl on itself. The slab was cut from the crystal at rev-vdW-DF2's lattice (a = 2.839 Å), and is 6.2 Å thick, with its lowest 50% of atoms held and Al and Co outermost. It's the face that NiAl and RhAl have lowest in rev-vdW-DF2, and its surface energy is 5% above that of CoAl's own lowest, (210), at the middle of the film's range of chemical potentials. In rev-vdW-DF2's tests of this slab with Cl, CO and an adatom, a finer k-mesh than the energies' moved an energy of adsorption by up to 0.02 eV (0.8%), a wider cell (where the site was the same) by 0.006 eV (0.3%), and more held layers by 0.04 eV (1.9%), where the percentages are of those energies' mean size. The clean slab has no moment in rev-vdW-DF2, but r²SCAN+rVV10 has a magnetic state that is 41 meV an atom lower, which isn't used.", "method": "Plane-wave PAW DFT in our DFT code. rev-vdW-DF2 made the structures and vibrations, from starts that learned potentials proposed, and r²SCAN+rVV10, optB88-vdW and RPBE are single points on those structures. optB88-vdW is close kin to rev-vdW-DF2, so their agreement shows little, and RPBE has no dispersion, so it binds large fragments too weakly. A star marks what is adsorbed. Each fragment is alone in its cell on a clean face, where a film that grows is crowded and rough. Energies are electronic, with no zero-point energy unless they say so. The slab is Al32Co32, with its lowest 32 atoms held, in a cell of 0.91 nm² by 22.5 Å, with a dipole correction. Its k-mesh is 2×2 shifted for structures and 3×3 shifted for energies, which are extrapolated from a Gaussian smearing of 0.2 eV. Each energy had a search for lower electronic states. rev-vdW-DF2's also tested for a magnet, and the other methods have spin only where it found one. Wavenumbers are with the slab held still, so by the reduced mass the stretch of a bond to one of its atoms is too low, by up to about half where that atom is much the lighter. Reactants and products are each at their lowest found, and apart, from runs that aren't among those timed here. Free molecules and solids were relaxed in rev-vdW-DF2 too, in cells and meshes of their own, and each method has one cutoff for them and the slab. Atoms count as bonded within 1.22 times the sum of their covalent radii plus 0.1 Å, and hollows of different stacking aren't told apart.", "search": "The learned potential PET-MAD began 18 scans and 40 guesses with the bonds half made, and refined the lowest, which it also tried at 24 other places. Another learned potential climbed from 32 copies of the lowest tops. DFT tried 3 of the lowest paths, and a lower one may exist. Moves between sites and conformers are taken to be faster than the step. One calculator jumped between all these structures, which is the likely cause of any warning on its trajectory's energy.", "known_errors": ["Against 15 barriers of small molecules on Ru, Rh, Ir and NiAl, derived from measurements (three are those of functionals that match molecular beams, one of them RPBE), the mean absolute error was 0.41 eV (46% of the mean size) in rev-vdW-DF2, 0.50 (55%) in r²SCAN+rVV10, 0.35 (39%) in optB88-vdW and 0.16 (18%) in RPBE. On average rev-vdW-DF2 put the 7 from the gas 0.56 eV (77%) too low, the 5 splittings on the surface 0.29 eV (31%) too low and the 3 recombinations 0.28 eV (22%) too high. In rev-vdW-DF2, 29 differences between them of over 0.2 eV (0.87 on average) were 58% off, and 86% had the right sign. So rev-vdW-DF2 missed our pass mark (0.2 eV and 25%, with differences under 50% off and 85% right in sign). RPBE met it. Trends between faces are barely tested. No measured case had a halogen, a precursor or a large ligand, or was on Mo or a silicide.", "In all 26 whole reactions that were checked against tabulated enthalpies (of metal halides, carbonyls and RuO₄), all four methods put the way from the gaseous precursor to the film too far uphill, by a mean 1.6 to 1.9 eV a molecule (47% to 57% of the mean size). Their spread doesn't show this error, and how it's shared among the steps is unknown.", "A random 162 steps were searched again on PET-MAD alone, about three times as hard and from another seed. In rev-vdW-DF2 its top was over 0.1 eV lower (about 14% of a typical barrier) in 24, and that much higher in 11. Only 10 of the lower ones were converged saddles that lead to the products, and those were at most 0.5 eV lower.", "As a test of the program alone, VASP made r²SCAN+rVV10 single points on the same structures for 1099 steps of smaller fragments without spin. Its barriers differed from our DFT code's by a mean 0.004 eV (0.6% of their mean size), and by at most 0.03."], "outcome": "The top is a saddle that was converged on DFT's forces, with a negative curvature along its mode. DFT relaxations from its two sides gave the structures before and after it. Those could stop at 0.05 eV/Å, so either may be a shelf and no true minimum.", "top_above_the_reactants_eV": {"rev-vdW-DF2": 0.64, "r²SCAN+rVV10": 0.54, "optB88-vdW": 0.67, "RPBE": 0.7, "range": "0.16 eV, 25% of their mean size (0.13 eV without RPBE)"}, "top_above_the_free_molecule_eV": {"rev-vdW-DF2": -1.21, "r²SCAN+rVV10": -1.51, "optB88-vdW": -1.25, "RPBE": -0.5, "range": "1.01 eV, 90% of their mean size (0.30 eV without RPBE)", "signs": "agree"}, "reaction_energy_eV": {"rev-vdW-DF2": 0.54, "r²SCAN+rVV10": 0.49, "optB88-vdW": 0.58, "RPBE": 0.6, "range": "0.11 eV, 20% of their mean size (0.09 eV without RPBE)", "signs": "agree"}, "rates": {"about": "By transition-state theory, at kT/h over the highest in free energy of the top and the two sides, with no tunnelling, diffusion or count of equivalent paths. Where two fragments meet, a constant is per site, and is to be multiplied by both coverages. The adsorbate's atoms vibrate harmonically on a rigid slab, with imaginary modes and those under 50 cm⁻¹ raised to that, which understates the entropy of what is loosely bound.", "°C": [200, 300, 400], "forward": {"rev-vdW-DF2_zero_point_change_to_the_top_eV": -0.02, "rev-vdW-DF2_prefactor_over_the_top_at_300_°C_per_s": "1.2e+13", "log10_rate_constant_per_s": {"rev-vdW-DF2": [6.4, 7.6, 8.5], "r²SCAN+rVV10": [7.5, 8.5, 9.2], "optB88-vdW": [6.2, 7.4, 8.3], "RPBE": [5.8, 7.1, 8.0], "range": [1.7, 1.4, 1.2], "range_without_RPBE": [1.3, 1.1, 0.9]}}, "backward": {"rev-vdW-DF2_zero_point_change_to_the_top_eV": 0.0, "rev-vdW-DF2_prefactor_over_the_top_at_300_°C_per_s": "2.1e+12", "log10_rate_constant_per_s": {"rev-vdW-DF2": [11.2, 11.4, 11.5], "r²SCAN+rVV10": [11.7, 11.8, 11.9], "optB88-vdW": [11.4, 11.5, 11.7], "RPBE": [11.2, 11.4, 11.6], "range": [0.5, 0.4, 0.4], "range_without_RPBE": [0.5, 0.4, 0.4]}}, "from_the_gas": {"about": "Of an ideal gas that is trapped at every collision, and then either leaves or takes this step, on 15 sites a nm².", "collisions_per_site_and_s_at_10_Pa": [8800.0, 8000.0, 7400.0], "log10_chance_per_collision": {"rev-vdW-DF2": [0.0, 0.0, 0.0], "r²SCAN+rVV10": [0.0, 0.0, 0.0], "optB88-vdW": [0.0, 0.0, 0.0], "RPBE": [0.0, -0.1, -0.4], "range": [0.0, 0.1, 0.4], "range_without_RPBE": [0.0, 0.0, 0.0]}}}, "in_rev-vdW-DF2": {"apart": {"AlF3*": "Al to 2 Al and 1 Co; F to 1 Al (×2)", "AlF2*": "Al to 2 Al and 2 Co; F to 1 Al", "F*": "F to 1 Al and 1 Co"}, "along_the_path": {"before": {"eV_against_the_top_on_the_structures_mesh": -0.65, "parting_Al1–F2_Å": 1.81, "bonded": "Al to 2 Al and 1 Co; F to 1 Al (×2)"}, "top": {"eV_against_the_top_on_the_structures_mesh": 0.0, "parting_Al1–F2_Å": 2.61, "bonded": "Al to 2 Al and 1 Co; F to 1 Al (×2)"}, "after": {"eV_against_the_top_on_the_structures_mesh": -0.17, "parting_Al1–F2_Å": 3.89, "bonded": "Al to 2 Al and 2 Co; F to 1 Al and 1 Co; F to 1 Al"}}, "at_the_top": {"bonds_to_the_slab_Å": {"Al1–Co(s)": [2.26], "Al1–Al(s)": [2.77, 2.97], "F2–Al(s)": [1.79], "F4–Al(s)": [1.97]}, "own_bonds_Å": {"Al1–F3": 1.65, "Al1–F4": 1.78}, "bader_charge_e": -0.53, "bader_charges_e": {"Al1": 2.16, "F2": -0.88, "F3": -0.87, "F4": -0.94}, "work_function_eV": {"clean": 5.0, "with_it": 5.66}, "d_band_centre_of_the_bonded_atoms_when_clean_eV": -0.72, "largest_move_of_a_slab_atom_Å": 0.1, "wavenumbers_cm-1": "136i 53 86 100 150 167 218 226 316 448 545 839", "structure_Å": "Al1 0.00 0.00 1.98; F2 1.12 -2.32 1.55; F3 -0.62 -0.03 3.51; F4 1.77 0.22 2.01; Al(s) 1.99 0.10 0.06; Al(s) 0.20 -2.23 0.02; Co(s) -0.55 0.08 -0.22"}}, "notes": ["No barrier was sought between the gas and its adsorbed state."], "run_times": ["a search for a fragment's poses with the learned potential PET-MAD (68 atoms): 245 s on 16 vCPUs (Intel Xeon).", "a search for a step's saddles with the learned potential PET-MAD (68 atoms): 363 s on 16 vCPUs (AMD EPYC).", "rev-vdW-DF2 search for a saddle and its ends in our DFT code, with the learned potential PET-MAD choosing the steps (68 atoms): 562 s on 16 vCPUs (Intel Xeon).", "rev-vdW-DF2 relaxation of a slab in our DFT code (64 atoms): 17 s on 16 vCPUs (AMD EPYC).", "rev-vdW-DF2 single point on a slab in our DFT code, with a search for lower electronic states, 3 runs (64 to 68 atoms): 11 to 930 s each on 16 vCPUs (AMD EPYC, Intel Xeon).", "r²SCAN+rVV10 single point on a slab in our DFT code, with a search for lower electronic states, 2 runs (64 to 68 atoms): 62 to 81 s each on 16 vCPUs (AMD EPYC).", "optB88-vdW single point on a slab in our DFT code, with a search for lower electronic states, 2 runs (64 to 68 atoms): 21 to 23 s each on 16 vCPUs (AMD EPYC).", "RPBE single point on a slab in our DFT code, with a search for lower electronic states, 2 runs (64 to 68 atoms): 15 to 17 s each on 16 vCPUs (AMD EPYC).", "searches for saddles and their ends with a learned potential, and not DFT (68 atoms): 5 s on one shared H100.", "rev-vdW-DF2 force constants of an adsorbate by finite differences in our DFT code (68 atoms): 238 s on 16 vCPUs (Intel Xeon)."]}